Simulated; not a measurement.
{"formula": "CoFeAlO4", "space_group": "P4_122", "property": "dielectric response", "method": {"name": "r²SCAN+U (U = 2.3 eV on Co and 2.5 eV on Fe) finite displacements for the vibrations and the Born charges, by forces and Berry phases, and HSE06 perturbation theory for the electronic permittivity, at 0 K, in its magnetic order", "program": "dft", "known_error": "In our tests of this method on magnetic insulators in which HSE06 gave a value, most of them with a U, the electronic permittivity was typically 5% from the measured one (12 crystals, whose mean errors reached 10%), and the static one typically 7% (15, many measured at room temperature, whose mean errors reached 21%)."}, "notes": ["Perturbation theory here doesn't take r²SCAN with spin, so the electronic permittivity is HSE06's, on the same structure.", "The indices and the reflectance, at normal incidence, hold well below the gap and above the vibrations, and the polarisability is by Clausius and Mossotti's relation. A single permittivity is a mean over directions, and the single index and the reflectance follow from the mean electronic permittivity. The principal indices are listed lowest first, and the birefringence is their spread.", "Tensors have x along a and y in the plane of a and b, and a Born tensor is that of the atom at its site's listed position, with a row for each direction of the field. An element's sites are numbered in the structure's order.", "The listed frequencies are harmonic, at Γ and transverse, with each degenerate set given once. Stability away from Γ wasn't calculated.", "The static permittivity is for a cell that keeps its shape, so it leaves out any part from a piezoelectric strain.", "The remaining notes are on the crystal's structure and ground state.", "In our tests on oxides, the gap in r²SCAN with a U missed measured ones by 0.5 eV on average, and was about as often too wide as too narrow.", "r²SCAN+U can choose the wrong magnetic order, or give one to a crystal that really has none."], "structure": {"cell": {"a": 5.865, "c": 8.25}, "sites": [["Co", "4c", 0.2509, 0.2509, 0.375], ["Fe", "4a", 0, 0.2573, 0], ["Al", "4b", 0.5, 0.2576, 0], ["O", "8d", 0.032, 0.2622, 0.7546], ["O", "8d", 0.2622, 0.4801, 0.9812]], "relaxed_in": "r²SCAN+U (U = 2.3 eV on Co and 2.5 eV on Fe)", "starting_structure": "a calculated one from the Open Quantum Materials Database"}, "values": {"static_permittivity": 11.8, "electronic_permittivity": 4.21, "ionic_permittivity": 7.59, "refractive_index": 2.05, "principal_refractive_indices": [2.05, 2.05, 2.056], "birefringence": 0.006, "reflectance_below_the_gap": 0.119, "electronic_polarisability_Å3_per_formula_unit": 8.75, "static_permittivity_tensor": [[11.7, 0, 0], [0, 11.7, 0], [0, 0, 11.9]], "electronic_permittivity_tensor": [[4.2, 0, 0], [0, 4.2, 0], [0, 0, 4.23]], "born_charges_e": [{"site": "Co", "mean": 2.26, "tensor": [[2.27, 0, -0.16], [0, 2.27, 0.16], [0.08, -0.08, 2.25]]}, {"site": "Fe", "mean": 3.46, "tensor": [[3.63, 0, -0.53], [0, 3.25, 0], [-0.65, 0, 3.5]]}, {"site": "Al", "mean": 2.99, "tensor": [[3.52, 0, 0.46], [0, 2.53, 0], [0.36, 0, 2.93]]}, {"site": "O1", "mean": -2.17, "tensor": [[-2.13, 0.21, -0.12], [0.16, -2.03, -0.05], [-0.07, -0.05, -2.33]]}, {"site": "O2", "mean": -2.19, "tensor": [[-2.08, -0.17, 0.02], [-0.2, -2.49, -0.21], [0.03, -0.24, -2.01]]}], "infrared_active_frequencies_cm-1": [144, 157, 190, 195, 199, 202, 210, 239, 293, 302, 334, 341, 357, 375, 376, 394, 404, 451, 457, 464, 474, 480, 499, 510, 558, 562, 577, 605, 614, 646, 703], "permittivity_that_each_adds": [0.03, 0.03, 0.01, 0.01, 0.01, 0.06, 0.09, 0.25, 0.07, 0.67, 0.16, 0.38, 0.56, 1.59, 0.59, 0.11, 0.17, 0.08, 0.71, 0.11, 0.57, 0.22, 0.17, 0.1, 0.47, 0.04, 0.23, 0.05, 0.0, 0.03, 0.01], "other_optical_frequencies_cm-1": [136, 138, 145, 182, 193, 195, 259, 262, 332, 332, 347, 376, 378, 400, 407, 419, 428, 436, 481, 537, 540, 554, 558, 569, 573, 583, 597, 612, 701, 718], "highest_polar_longitudinal_frequency_cm-1": 737}, "ground_state": {"method": "r²SCAN+U", "program": "dft", "energy_above_hull_meV_per_atom": 11, "magnetic_order": "ferrimagnetic"}, "notes_on_the_results": {"notes": ["Of the 7.59 that the ions add to the mean permittivity, 1.59 comes from the vibration at 375 cm⁻¹ (kinetic energy 46% O and 38% Fe), 0.71 from that at 457 cm⁻¹ (57% Al and 39% O) and 0.67 from that at 302 cm⁻¹ (39% Fe, 32% O and 23% Al). The lowest vibration that adds 0.1 or more is at 239 cm⁻¹ (57% Fe, 24% Al and 14% O), and adds 0.25. The polar vibrations' mean frequency, weighted by what each adds and taken over inverse squares, is 373 cm⁻¹. That leaves out those under 202 cm⁻¹, which together add only 0.08.", "The lowest optical vibration's kinetic energy is 52% Fe, 38% Co and 10% O, and the highest one's 100% O.", "For comparison, the crystal was relaxed again and calculated wholly in PBEsol, with a U of 3.32 eV on Co and 3.5 eV on Fe. Its volume there is 0.4% smaller. Its gap on the k-mesh is then 1.20 eV. That gives a mean electronic permittivity of 5.25 and a static one of 13.6, with the lowest vibration at 128 cm⁻¹. That relaxation, and any run in PBEsol with phonons or Berry phases, count in this record's times, but not in its values."]}, "run_times": {"this_property": ["r²SCAN+U finite-difference Γ-point phonons with their ground state (28 atoms, 64 k-points, spin-polarised): 9.6 min on 16 vCPUs (AMD EPYC).", "r²SCAN+U single point with Berry-phase polarisation, 22 runs (28 atoms, 100 k-points, spin-polarised): 18 to 62 s each on 16 vCPUs (AMD EPYC), summing to 18 min.", "HSE06 single point (28 atoms, 3×3×3 k-mesh, spin-polarised): 4.2 min on 16 vCPUs (AMD EPYC).", "HSE06 DFPT permittivity and Born charges with their ground state (28 atoms, 3×3×3 k-mesh, further k-points of its own for the field's response, spin-polarised): 4.2 min on 32 vCPUs (AMD EPYC).", "PBEsol+U single point, 3 runs (28 atoms, spin-polarised): from 21 s (36 k-points) to 64 s (150 k-points) on 4 vCPUs (AMD EPYC), summing to 1.8 min.", "PBEsol+U search for the lowest filling of the orbitals (28 atoms, 8 k-points, spin-polarised, light settings): 40 s on 4 vCPUs (AMD EPYC).", "PBEsol+U relaxation (28 atoms, 36 k-points, spin-polarised, 5 steps): 19 s on 16 vCPUs (AMD EPYC).", "PBEsol+U single point with band energies, 2 runs (28 atoms, 150 k-points, spin-polarised): 25 s (bands at 14 k-points) and 45 s (bands at 66 k-points) on 16 vCPUs (AMD EPYC).", "PBEsol+U DFPT Γ-point phonons, permittivity and Born charges with their ground state (28 atoms, 64 k-points, further k-points of its own for the field's response, spin-polarised): 3.7 min on 16 vCPUs (AMD EPYC).", "Together these used 12 vCPU-hours."]}}